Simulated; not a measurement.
{"formula": "Ti2IrPt5", "space_group": "Pbam", "property": "orbital make-up of the electronic states", "method": {"name": "r²SCAN, with Löwdin's projections of the states", "program": "our DFT code", "known_error": "In our tests on 61 crystals, our DFT code and VASP agreed within 0.05 eV on a centre and 1 point on a share nine times in ten, but another choice of orbitals often changes a share by 10 to 60% of itself, and typically moves a centre by 0.1 eV, or by 0.3 for an early metal's d and 0.7 for a metal's p."}, "notes": ["Our DFT code projects the states on free atoms' orbitals, made orthogonal by Löwdin's method, and our own script averages over energy, so counts and shares are approximate.", "A shell's centre is the mean energy of the middle 80% of its filled states, over all its element's atoms, and its marks are the means around their 10% and 90% points. Its count includes its share of the bonds, so a formally empty shell has one too.", "Energies are from the Fermi level, and states are counted down to −12 eV, or −17 for Ti 3d. A shell may have gaps between its marks, so its centre is a mean and needn't be a level. Weight in a distant band can pull a mark far out, and the centre too.", "Densities of states are of both spins, and are converged to about 5%, except beside narrow peaks and in dips. Those at the Fermi level are averaged over about 0.1 eV, so beside a steep edge they take in its tail.", "The rest of the states lies in shells that aren't named, such as most elements' outer s, or in no orbital, as between the atoms. Most metals' empty p shells aren't projected on, so their neighbours' counts and shares take in part of that weight.", "These states are calculated without spin–orbit coupling, which would split Ir 5d and Pt 5d."], "structure": {"cell": {"a": 5.536, "b": 11.078, "c": 3.889}, "sites": [["Ti", "4g", 0.2411, 0.1217, 0], ["Ir", "2b", 0, 0, 0.5], ["Pt", "2d", 0, 0.5, 0.5], ["Pt", "4g", 0.2485, 0.8763, 0], ["Pt", "4h", 0.0019, 0.7507, 0.5]], "relaxed_in": "r²SCAN", "starting_structure": "a calculated one from the Alexandria database"}, "values": {"filled_shells": {"Ti 3d": {"electrons_per_atom": 2.8, "centre_eV": -3.25, "lower_mark_eV": -6.3, "upper_mark_eV": -1.0}, "Ir 5d": {"electrons_per_atom": 8.0, "centre_eV": -3.38, "lower_mark_eV": -6.2, "upper_mark_eV": -1.0}, "Pt 5d": {"electrons_per_atom": 8.9, "centre_eV": -4.08, "lower_mark_eV": -6.4, "upper_mark_eV": -1.5}}, "states_at_the_fermi_level_per_eV_per_atom": 0.44, "mean_states_per_eV_per_atom_in_ranges_from_the_fermi_level": {"−1.5 to 0 eV": 0.63, "−0.3 to 0 eV": 0.51, "0 to 0.3 eV": 0.32, "0 to 1.5 eV": 1.14}, "shares_at_the_fermi_level_percent": {"Pt 5d": 63, "Ir 5d": 18, "Ti 3d": 13, "the rest": 5}, "states_at_the_fermi_level_per_eV_per_atom_of_its_element": {"Ti 3d": 0.24, "Ir 5d": 0.65, "Pt 5d": 0.45}}, "ground_state": {"method": "r²SCAN", "program": "our DFT code", "energy_above_hull_meV_per_atom": 1, "magnetic_order": "none"}, "notes_on_the_results": {"notes": ["Within 1.5 eV of the Fermi level the density of states, per eV and atom and averaged over about 0.1 eV, is highest (2.03) at +0.90 eV. Within 1.5 eV of the Fermi level it is lowest (0.25) at +0.25 eV."]}, "run_times": {"this_property": ["Our DFT code, r²SCAN single point with density of states (16 atoms, 252 k-points, 1,224-point k-mesh for the density of states): 37 s on 16 vCPUs (AMD EPYC)."]}}